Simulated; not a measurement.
{"formula": "La2MnGaO6", "space_group": "P2_1/c", "property": "magnetic ground state among collinear orders", "method": {"name": "r²SCAN+U (U = 1.7 eV on Mn)", "program": "dft", "known_error": "On oxides and halides with a U in our tests, it told rightly whether a magnet has a net moment or is an antiferromagnet in 158 of 184, missed measured ordered moments by 0.3 μB on average, and gave an order to 10 of 11 that really have none. Its competing phases and elements may have used one too. Put on one zero, their energies agreed within 0.13 meV per atom in nine of ten, but about one magnetic run in fifty ended in another state."}, "notes": ["The moments are spins alone, and a site's is that within a sphere whose radius is about 0.4 of its atom's shortest bond.", "A label such as O3 counts that element's sites, in the structure's order.", "In our tests on oxides, the gap in r²SCAN with a U missed measured ones by 0.5 eV on average, and was about as often too wide as too narrow."], "caution": "Some of these results are doubtful; see the notes after them.", "structure": {"cell": {"a": 5.471, "b": 5.462, "c": 9.683, "beta": 123.35}, "sites": [["La", "4e", 0.2407, 0.0257, 0.7483], ["Mn", "2a", 0, 0, 0], ["Ga", "2d", 0.5, 0, 0.5], ["O", "4e", 0.1763, 0.2247, 0.4603], ["O", "4e", 0.2319, 0.717, 0.4582], ["O", "4e", 0.3406, 0.0111, 0.2659]], "relaxed_in": "r²SCAN+U (U = 1.7 eV on Mn)", "starting_structure": "a calculated one from the Materials Project"}, "values": {"magnetic_order": "ferromagnetic", "kind_of_order_is_decided_in_this_method": true, "net_moment_μB_per_formula_unit": 4.0, "magnetisation_T": 0.39, "site_moments_μB": {"Mn": 3.33, "O3": 0.04}, "list_of_orders": [{"order": "parallel spins", "energy_meV_per_magnetic_atom": 0}, {"order": "spins opposed in half of the Mn–Mn pairs at 5.47 Å and none at 5.56 Å", "energy_meV_per_magnetic_atom": 1.0}, {"order": "spins opposed in half of the Mn–Mn pairs at 5.47 Å and half at 5.56 Å", "energy_meV_per_magnetic_atom": 1.4}, {"order": "spins opposed in 3/4 of the Mn–Mn pairs at 5.47 Å and 1/4 at 5.56 Å", "energy_meV_per_magnetic_atom": 1.5}, {"order": "spins opposed in all of the Mn–Mn pairs at 5.47 Å and half at 5.56 Å", "energy_meV_per_magnetic_atom": 1.8}]}, "ground_state": {"method": "r²SCAN+U", "program": "dft", "energy_above_hull_meV_per_atom": 15}, "notes_on_the_results": {"notes": ["By their coarse meshes of k-points, the list's energies can be several meV off.", "This is the lowest state found from nine collinear starts. The list's distances and energies, per Mn, are from rougher runs with fewer k-points, on the structure relaxed from parallel spins. With the full k-points, and relaxed only where that promised a gain, the best other state lies 1.0 meV per Mn higher. The gap depends on the magnetic order: on the k-points of the final runs in r²SCAN+U, an order with opposed spins at +1.0 meV per Mn has a gap about 0.4 eV wider than the given order's. The list leaves out further states, from +2.2 up.", "The electrons with a U may settle in several states, and this is the lowest that a search found in this cell."]}}